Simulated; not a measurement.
{"formula": "CsMnInCl6", "space_group": "P312", "property": "magnetocrystalline anisotropy and orbital moments", "method": {"name": "r²SCAN with spin–orbit coupling, in the projected form, by second variation", "program": "dft", "known_error": "On insulators with first-row d³ or high-spin d⁵ ions in our tests, it missed the measured anisotropy by up to 0.35 meV per magnetic atom. On eight of those in the DFT code, second variation missed by up to 0.13 meV, which was half of that crystal's measured value, and gave the wrong sign for one with a tiny anisotropy. r²SCAN has no unique form for spins that can tilt. On 60 random magnets with small cells, in the DFT code but with older PAW data and coarser k-meshes, the spin–orbit part in its multicollinear form, which we trust less, differed from the projected form's by a median of 21%, and had the other sign for 6. In the projected form, second variation came within 10% of self-consistent runs for 56 of the 58 of those that had both."}, "notes": ["These values belong to the calculated collinear order, which may well not be the real one, and another order would have others.", "The anisotropy is for 0 K, and includes the dipolar energy. We haven't tested the orbital moments against measurements.", "The remaining notes are on the crystal's structure and ground state.", "In our tests on five chlorides and bromides, the gap in r²SCAN with a U was up to 1.5 eV too narrow.", "r²SCAN+U+rVV10 can choose the wrong magnetic order, or give one to a crystal that really has none."], "caution": "Some of these results are doubtful; see the notes after them.", "values": {"anisotropy_constant_MJ_per_m3": 0.0083, "anisotropy_energy_meV_per_magnetic_atom": 0.015, "easy_axis": "c", "direction_is_clear_of_the_known_error": false, "spin_magnetisation_T": 0.2, "orbital_moments_μB": {"spins along c": {"Mn": 0.005}, "spins along [1 −1 0]": {"Mn": 0.004}}}, "structure": {"cell": {"a": 6.547, "c": 7.763}, "sites": [["Cs", "1a", 0, 0, 0], ["Mn", "1d", "1/3", "2/3", 0.5], ["In", "1f", "2/3", "1/3", 0.5], ["Cl", "6l", -0.0014, 0.3679, 0.687]], "relaxed_in": "r²SCAN+U+rVV10 (U = 1.7 eV on Mn)", "starting_structure": "a calculated one from the Alexandria database"}, "ground_state": {"method": "r²SCAN+U+rVV10", "program": "dft", "energy_above_hull_meV_per_atom": 28, "magnetic_order": "ferromagnetic", "kind_of_order_is_decided_in_this_method": false}, "notes_on_the_results": {"notes": ["Spin–orbit coupling is added to the collinear state by second variation. In r²SCAN the spin moments within atomic spheres are Mn 4.46, Cl 0.03 μB. This calculation leaves out the U, so its moments and gap differ from the ground state's. Without spin–orbit coupling, and on a rough k-mesh, the gap is about 2.9 eV.", "The easy axis comes out as c. Spins at right angles to it, along [1 −1 0], cost 0.0149 meV per magnetic atom more, so K = 0.0083 MJ/m³, to within about 0.0002 from the k-points and their smearing. K is less than semilocal functionals usually miss by in an insulator, so which direction is easier isn't settled.", "In meV per magnetic atom, the energy along [1 −1 0] less that along c is made of +0.0245 from spin–orbit coupling in second variation and −0.0097 from the dipolar fields between the atoms (without a sample's shape). Half the change in each element's spin–orbit energy is Cs −0.0002, Mn +0.0139, In +0.0014, Cl +0.0093. That splits what two elements cause together equally between them, and would add up to the first part if second order were exact.", "Orbital moments are means over a site's atoms, projected on orthogonalised (Löwdin) atomic orbitals, in second variation, and positive where parallel to the atom's spin.", "The anisotropy field 2|K|/M would be 0.103 T and the hardness 0.50, but no field, magnetic hardness or energy product is given as a value, since K's sign isn't settled.", "The dipolar part is summed over the spin density of the run without spin–orbit coupling. It leaves out each atom's field on itself, taking an atom to be all the points that lie nearest to it. With touching spheres as the atoms, it would be −0.0093 meV per magnetic atom, in place of −0.0097.", "In its projected form, r²SCAN sees the spin density only along the direction that is being tested, so a tilt of the spins away from that direction has no exchange field.", "The finest k-mesh has 384 points, with a smearing of 0.05 eV. The directions are compared by their free energies at that smearing. The PAW data and the cutoff, of 528 eV, are the defaults of the DFT code.", "The remaining notes are on the crystal's structure and ground state.", "The magnetic order is undecided, since the lowest states are too close to rank with confidence.", "The gap depends on the order: in r²SCAN+U+rVV10 and on the same k-points, another state, with opposed spins and no net moment, has a gap that is 0.10 eV wider."]}, "run_times": {"this_property": ["r²SCAN single point (9 atoms, 48 k-points, spin-polarised): 23 s on 4 vCPUs (Intel Xeon).", "NumPy and SciPy, dipolar sum over the spin density: 13 s on 4 vCPUs (Intel Xeon).", "r²SCAN single point with force-theorem magnetic anisotropy, continued from the converged state (9 atoms, 48 k-points, 384-point k-mesh for the non-self-consistent bands, spin-polarised): 3.0 min on 4 vCPUs (Intel Xeon).", "Together these used 15 vCPU-minutes."]}}